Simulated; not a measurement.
{"fragment": "CCHCHCC", "formula": "C5H2", "face": "Ti₅Si₃(0001)", "about": "Part of a network of reactions for the thermal atomic layer deposition of Ti5Si3 on itself. The slab was cut from the crystal at rev-vdW-DF2's lattice (a = 7.444, c = 5.105 Å), and is 7.7 Å thick, with its lowest 53% of atoms held and Si and Ti outermost. In rev-vdW-DF2 it had the lowest surface energy of 13 endings of 3 low-index faces that aren't polar, each in its smallest cell, at chemical potentials midway between those of the film's equilibria with its two neighbouring solids. It's a magnet in rev-vdW-DF2, with up to 0.3 μB on an atom, and the learned potentials that proposed its structures take no spin. In rev-vdW-DF2's tests of this slab with Cl, CO and an adatom, a finer k-mesh than the energies' moved an energy of adsorption by up to 0.005 eV (0.2%), and more held layers by 0.08 eV (3.8%), where the percentages are of those energies' mean size. The moments lie in the slab's held underside, and the calculated crystal has none. They vary by a few μB a cell with the method and the k-mesh, at little cost in energy. r²SCAN+rVV10 would make the clean slab a stronger magnet, and 10 meV an atom lower than without spin, but that state isn't used.", "method": "Plane-wave PAW DFT. rev-vdW-DF2 made the structures and vibrations, from starts that learned potentials proposed, and r²SCAN+rVV10, optB88-vdW and RPBE are single points on those structures. optB88-vdW is close kin to rev-vdW-DF2, so their agreement shows little, and RPBE has no dispersion, so it binds large fragments too weakly. A star marks what is adsorbed. Each fragment is alone in its cell on a clean face, where a film that grows is crowded and rough. Energies are electronic, with no zero-point energy unless they say so. The slab is Ti54Si36, with its lowest 48 atoms held, in a cell of 1.44 nm² by 25 Å, with a dipole correction. Its k-mesh is 2×2 shifted for structures and 3×3 shifted for energies, which are extrapolated from a Gaussian smearing of 0.2 eV. Each energy had a search for lower electronic states. rev-vdW-DF2's also tested for a magnet, and the other methods have spin only where it found one. Free molecules and solids were relaxed in rev-vdW-DF2 too, in cells and meshes of their own, and each method has one cutoff for them and the slab. Atoms count as bonded within 1.22 times the sum of their covalent radii plus 0.1 Å, and hollows of different stacking aren't told apart. Wavenumbers are with the slab held still, so by the reduced mass the stretch of a bond to one of its atoms is too low, by up to about half where that atom is much the lighter.", "search": "The learned potential PET-MAD relaxed 112 starts, which were made by docking it at random sites. It then tried 96 changes to the lowest. Another learned potential relaxed 144 more starts. DFT relaxed 3 of the proposed structures.", "known_errors": ["Against 9 binding energies of H, O and small molecules on Ru, Rh and Ir, derived from measurements, the mean absolute error was 0.33 eV (29% of the mean size) in rev-vdW-DF2, 0.49 (43%) in r²SCAN+rVV10, 0.33 (29%) in optB88-vdW and 0.29 (25%) in RPBE. In rev-vdW-DF2, all of them were too strong. RPBE's error is mostly that of NH₃ and two alkanes, which it binds too weakly or not at all. In rev-vdW-DF2, 7 differences between them of over 0.2 eV (0.61 on average) were 25% off, and 100% had the right sign. So rev-vdW-DF2 missed our pass mark (0.2 eV and 25%, with differences under 50% off and 85% right in sign). Trends between faces are barely tested. No measured case had a halogen, a precursor or a large ligand, or was on Mo or a compound.", "A random 75 early fragments were searched again, about three times as hard and from another seed. In rev-vdW-DF2 that found a state over 0.1 eV lower (3% of a mean formation energy) in 6 of them, by at most 0.8 eV. The larger ones among them had had about 50 to 65 starts on PET-MAD, where later ones have 112."], "first_starts_that_became_something_else_on_PET-MAD": {"cyclo[CCCCHCH]*": 4, "CHCCHCC*": 3}, "formation_energy_eV": {"reaction": "5 CH4(g) → CCHCHCC* + 9 H2(g)", "rev-vdW-DF2": 5.12, "r²SCAN+rVV10": 5.9, "optB88-vdW": 5.21, "RPBE": 6.99, "range": "1.87 eV, 32% of their mean size (0.78 eV without RPBE)", "signs": "agree"}, "in_rev-vdW-DF2": {"bonded": "C to 3 Ti; C to 1 Si and 2 Ti; C to 1 Ti; C to 2 Si and 2 Ti", "bonds_to_the_slab_Å": {"C1–Ti(s)": [1.98, 2.09, 2.18], "C2–Si(s)": [2.07], "C2–Ti(s)": [2.13, 2.25], "C3–Ti(s)": [2.46], "C7–Ti(s)": [2.04, 2.24], "C7–Si(s)": [2.04, 2.22]}, "own_bonds_Å": {"C1–C2": 1.42, "C2–C3": 1.45, "C3–H4": 1.09, "C3–C5": 1.41, "C5–H6": 1.1, "C5–C7": 1.43}, "bader_charge_e": "not given, as its basins were doubtful", "work_function_eV": {"clean": 4.54, "with_it": 4.44}, "d_band_centre_of_the_bonded_atoms_when_clean_eV": 1.0, "moment_of_the_cell_μB": {"clean": 2.07, "with_it": 1.4}, "largest_move_of_a_slab_atom_Å": 0.28, "wavenumbers_cm-1": "120 236 299 327 370 391 426 467 551 585 741 764 875 968 1099 1171 1243 1347 1358 3019 3046", "poses_and_their_eV_above_it_on_the_structures_mesh": [["C to 3 Ti; C to 1 Si and 2 Ti; C to 1 Ti; C to 2 Si and 2 Ti", 0.0], ["C to 1 Si and 2 Ti (×2); C to 3 Ti; C to 1 Ti (×2)", 0.08]], "structure_Å": "C1 0.00 0.00 0.94; C2 0.10 1.39 1.21; C3 1.13 1.98 2.04; H4 1.54 1.40 2.88; C5 1.64 3.27 1.79; H6 2.43 3.63 2.45; C7 1.16 4.14 0.76; Ti(s) -0.03 -1.71 -0.06; Ti(s) -1.57 0.81 -0.18; Ti(s) 1.73 0.88 -0.07; Si(s) -0.12 2.87 -0.21; Ti(s) 2.21 3.66 -1.16; Ti(s) -0.07 5.50 -0.13; Si(s) 2.42 5.86 0.17"}, "notes_on_the_results": {"doubts": ["It has no spin in r²SCAN+rVV10, which would make the slab a stronger magnet. Its energy includes rev-vdW-DF2's change with spin less the clean slab's, of -0.01 eV."]}, "run_times": ["a search for a fragment's poses with the learned potential PET-MAD (97 atoms): 986 s on 16 vCPUs (AMD EPYC).", "relaxations with a learned potential, and not DFT (97 atoms): 24 s on one shared H100.", "rev-vdW-DF2 relaxation of a slab, 4 runs (90 to 97 atoms): 360 to 1,348 s each on 16 vCPUs (AMD EPYC, Intel Xeon).", "rev-vdW-DF2 single point on a slab, with a search for lower electronic states, 6 runs (90 to 97 atoms): 38 to 9,352 s each on 16 vCPUs (AMD EPYC, Intel Xeon).", "r²SCAN+rVV10 single point on a slab, with a search for lower electronic states, 2 runs (90 to 97 atoms): 231 to 334 s each on 16 vCPUs (Intel Xeon).", "optB88-vdW single point on a slab, with a search for lower electronic states, 2 runs (90 to 97 atoms): 718 to 889 s each on 16 vCPUs (AMD EPYC).", "RPBE single point on a slab, with a search for lower electronic states, 2 runs (90 to 97 atoms): 1,175 to 2,122 s each on 16 vCPUs (AMD EPYC, Intel Xeon).", "rev-vdW-DF2 force constants of an adsorbate by finite differences in the DFT code, 2 runs (97 atoms): 1,090 to 1,634 s each on 16 vCPUs (AMD EPYC, Intel Xeon)."]}